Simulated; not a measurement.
{"formula": "ZnP2S6", "space_group": "C2/c", "property": "point defect", "of": {"defect": "In on Zn's site"}, "method": {"name": "r²SCAN supercell at one k-point, searched from several starting structures in PBEsol, corrected for its size, and set against HSE06's band edges", "program": "VASP 6.6.1, with our DFT code for the band edges and the permittivity, and pydefect 0.10.1 for the correction"}, "notes": ["Charges from +1 to −3 were calculated, in a supercell of 54 atoms whose images lie 11.2 Å apart. There, at one mean-value k-point, away from Γ, VASP relaxed 19 defect structures with PBEsol, and then, with r²SCAN, the best at each charge that the defect held. A relaxation stops, often at its first step in the second functional, once it is predicted to gain under 4 meV more in the first or 8 meV in the second, and that gain is counted. One that runs out of steps may have up to 50 meV left. The size correction (after Kumagai and Oba) uses a static permittivity of 7.5 to 10.8 by axis.", "The remaining notes are on the crystal's structure and ground state.", "The gap in r²SCAN is typically 20 to 30% too narrow, by our tests."], "caution": "Some of these results are doubtful; see the notes after them.", "structure": {"cell": {"a": 12.508, "b": 12.54, "c": 5.671, "beta": 116.63}, "sites": [["Zn", "4e", 0, 0.2132, 0.25], ["P", "8f", 0.219, 0.4152, 0.3005], ["S", "8f", 0.1067, 0.0864, 0.5923], ["S", "8f", 0.1299, 0.2854, 0.1034], ["S", "8f", 0.1515, 0.44, 0.5793]], "relaxed_in": "r²SCAN", "starting_structure": "a calculated one from the Alexandria database"}, "values": {"host_band_gap_eV": 3.04, "stable_charges": [1, -1, -3], "further_charges_may_be_stable": true, "transition_levels": [{"charges": "+1/-1", "above_valence_band_eV": 1.84, "below_conduction_band_eV": 1.2}, {"charges": "-1/-3", "above_valence_band_eV": 2.11, "below_conduction_band_eV": 0.94}], "formation_energy_with_fermi_level_at_valence_band_top_eV": {"+1": -0.72, "0": 1.22, "-1": 2.97, "-2": 5.3, "-3": 7.19}, "formation_energy_with_fermi_level_in_mid_gap_eV": 0.81, "growth_for_these_energies": {"favours_the_defect": "most", "chemical_potentials_from_elements_at_0_K_eV": {"In": -2.25, "Zn": -2.0}, "in_equilibrium_with": ["the phases into which the crystal would decompose, in its place", "solid Zn₄(P₂S₆)₃ from the Materials Project", "solid In₄(P₂S₆)₃ from the Materials Project"]}, "capture_of_a_carrier": {"charge_before": -1, "captures": "hole", "zero_phonon_line_eV": 1.75, "relaxation_energy_eV": 0.54, "mean_phonon_energy_meV": 34, "huang_rhys_factor": 15.9, "classical_barrier_to_nonradiative_capture_eV": 0.68, "emission_peak_if_radiative_eV": 1.21, "emission_width_at_300_K_eV": 0.42}}, "ground_state": {"method": "r²SCAN", "program": "our DFT code", "energy_above_hull_meV_per_atom": 45, "magnetic_order": "none"}, "notes_on_the_results": {"notes": ["Aligned by the mean electrostatic potential, HSE06's valence-band top lies 0.44 eV below r²SCAN's, and its conduction-band bottom 0.26 eV above r²SCAN's, whose gap is 2.35 eV with the supercell's settings. Unless it is said below, a deep level stays put while those edges move, so its depth changes by that edge's shift.", "The level (+1/−1) takes more than one electron at once, but there the charge 0 lies 0.09 eV higher, so near that a negative U isn't shown. The level (−1/−3) takes more than one electron at once (negative U), and there the charge −2 lies 0.22 eV higher.", "At a charge of +1, it has 4 S at 2.44 to 2.51 Å, where Zn had 4 S at 2.32 to 2.40 Å. At a charge of −1, it has 5 S at 2.51 to 2.64 Å, where Zn had 4 S at 2.32 to 2.40 Å, and lies 0.3 Å off the site, and 2 S atoms have moved 0.7 to 0.9 Å off their sites. At a charge of −3, it has 6 S at 2.54 to 2.69 Å, where Zn had 4 S at 2.32 to 2.40 Å, and lies 0.3 Å off the site, and 2 S atoms have moved 0.8 to 1.0 Å towards the defect's site.", "These energies put the crystal 45 meV per atom above its competing phases of other formulas, so it is taken as level with them, which narrows the chemical potentials' range or fixes them.", "At a charge of −1 the defect can capture a hole from the valence-band top, which frees 1.75 eV. The atoms then move, by 4.5 amu^½ Å in mass-weighted distance, and give 0.54 eV to phonons, so the emission peaks at 1.21 eV. Of that relaxation, 0.05 eV is the correction for the cell's size, mostly for the ions' polarisation beyond it. The motion and its forces are only those within the cell. By the forces that set off that motion, the phonons' mean energy is 34 meV, and so the Huang–Rhys factor is 16. That makes the band 0.32 eV wide at half its height in the cold, and 0.42 eV at 300 K. The two states' parabolas cross 0.68 eV up, which is the classical barrier to capture without light. Any error in HSE06's gap passes into these energies. This capture is at the level (0/−1), 1.75 eV above the valence-band top and 1.29 eV below the conduction-band bottom. That isn't among the levels above, since the state at a charge of 0 misses being stable by 0.09 eV where it comes nearest. In that state, with one unpaired electron and 52% of the atoms' spin on one P and one S, it has 5 S at 2.46 to 2.67 Å, where Zn had 4 S at 2.32 to 2.40 Å, and lies 0.3 Å off the site. Stiff modes rule the phonons' mean energy, so the Huang–Rhys factor is a lower bound. In our tests in GaN, this method's emission peaks were 0.15 to 0.9 eV too low.", "At a charge of −3 at least one starting structure didn't settle, or rearranged the whole cell, and is left out.", "With the Fermi level less than 0.72 eV above the valence-band top, or less than 0.65 eV below the conduction-band bottom, its energy is below zero, so it would form until it had pushed the Fermi level back.", "Only the nearest neighbours are listed, so longer bonds may be left out. HSE06 often makes so wide a gap too narrow, by a few tenths of an eV or, in the widest, by over 2 eV, so levels may lie further from one edge or both than is given, and one just inside the true gap may be missed. The edges' error also passes into the formation energies of charged states, and of those with a shallow or localised carrier."], "on_the_method": {"known_error": "Twenty donors' levels were 0.15 eV from measured ones on average, but the seven deeper than 0.1 eV were 0.4 off and the worst 1.4; formation energies were 0.5 eV off for Schottky and Frenkel pairs, nearly all in halides, and a like calculation of neutral oxygen vacancies was 0.8 eV off."}}, "run_times": {"this_property": ["Our DFT code, r²SCAN single point (18 atoms, 24 k-points): 16 s on 4 vCPUs (Intel Xeon).", "Our DFT code, HSE06 single point with band energies (18 atoms, 24 k-points, bands at 3 k-points): 69 s on 16 vCPUs (AMD EPYC).", "Our DFT code, r²SCAN single point with band energies (18 atoms, 45 k-points, bands at 4 k-points): 18 s on 4 vCPUs (Intel Xeon).", "Our DFT code, r²SCAN DFPT Γ-point phonons, permittivity and Born charges with their ground state (18 atoms, 45 k-points, further k-points of its own for the field's response): 35 s on 16 vCPUs (AMD EPYC).", "pydefect, finite-size charge corrections, 21 runs: 2 to 3 s each on 4 vCPUs (AMD EPYC), summing to 45 s.", "Its runs, timed or not, include those on the perfect crystal, and any on an element, but not those behind its hull of competing phases."]}}